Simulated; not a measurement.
{"formula": "Eu2BN2Br", "space_group": "R-3m", "property": "dielectric response", "method": {"name": "PBEsol+U (U = 8.8 eV on Eu) perturbation theory, at 0 K, in its magnetic order", "program": "dft", "known_error": "In our tests of PBEsol on magnetic insulators, nearly all with a U, the electronic permittivity was typically 17% above the measured one (17 crystals, whose mean errors ran from 5 to 40%), and the static one typically 15% off, mostly too high, and at worst by about 43% (19, many measured at room temperature)."}, "notes": ["The indices and the reflectance, at normal incidence, hold well below the gap and above the vibrations, and the polarisability is by Clausius and Mossotti's relation. A single permittivity is a mean over directions, and the single index and the reflectance follow from the mean electronic permittivity. The principal indices are listed lowest first, and the birefringence is their spread.", "Tensors have x along a and y in the plane of a and b, and a Born tensor is that of the atom at its site's listed position, with a row for each direction of the field.", "The listed frequencies are harmonic, at Γ and transverse, with each degenerate set given once. Stability away from Γ wasn't calculated.", "The remaining notes are on the crystal's structure and ground state.", "r²SCAN can make the volume of a compound of divalent Eu 5% too small.", "r²SCAN puts europium's filled 4f states too high, so the real gap may be much wider than r²SCAN's.", "r²SCAN can choose the wrong magnetic order, or give one to a crystal that really has none."], "caution": "The crystal's structure or ground state is in some doubt; see the notes after the results.", "values": {"static_permittivity": 8.71, "electronic_permittivity": 4.24, "ionic_permittivity": 4.47, "refractive_index": 2.06, "principal_refractive_indices": [2.035, 2.035, 2.109], "birefringence": 0.074, "reflectance_below_the_gap": 0.12, "electronic_polarisability_Å3_per_formula_unit": 15.4, "static_permittivity_tensor": [[9.02, 0, 0], [0, 9.02, 0], [0, 0, 8.09]], "electronic_permittivity_tensor": [[4.14, 0, 0], [0, 4.14, 0], [0, 0, 4.45]], "born_charges_e": [{"site": "Eu", "mean": 2.45, "tensor": [[2.63, 0, 0], [0, 2.63, 0], [0, 0, 2.1]]}, {"site": "B", "mean": 0.95, "tensor": [[-0.25, 0, 0], [0, -0.25, 0], [0, 0, 3.36]]}, {"site": "N", "mean": -2.25, "tensor": [[-1.88, 0, 0], [0, -1.88, 0], [0, 0, -3.0]]}, {"site": "Br", "mean": -1.35, "tensor": [[-1.24, 0, 0], [0, -1.24, 0], [0, 0, -1.56]]}], "infrared_active_frequencies_cm-1": [75, 120, 238, 276, 567, 1728], "permittivity_that_each_adds": [1.55, 0.65, 0.47, 1.6, 0.1, 0.09], "other_optical_frequencies_cm-1": [42, 113, 304, 1035], "highest_polar_longitudinal_frequency_cm-1": 1783}, "structure": {"cell": {"a": 4.025, "c": 26.604}, "sites": [["Eu", "6c", 0, 0, 0.2513], ["B", "3a", 0, 0, 0], ["N", "6c", 0, 0, 0.0505], ["Br", "3b", 0, 0, 0.5]], "relaxed_in": "r²SCAN", "starting_structure": "a calculated one from the Materials Project"}, "ground_state": {"method": "r²SCAN", "program": "dft", "energy_above_hull_meV_per_atom": 0, "magnetic_order": "ferromagnetic", "kind_of_order_is_decided_in_this_method": false}, "notes_on_the_results": {"notes": ["In r²SCAN the gap is under 0.3 eV, so the crystal was relaxed again in PBEsol+U, with a U of 8.8 eV on Eu. These results are for that crystal, and the structure that is given is the one from which it began. The new cell is 0.2% smaller, and its gap on the k-mesh is 2.09 eV.", "Of the 4.47 that the ions add to the mean permittivity, 1.60 comes from the vibration at 276 cm⁻¹ (kinetic energy 59% N, 31% B and 10% Eu), 1.55 from that at 75 cm⁻¹ (81% Br and 18% Eu) and 0.65 from that at 120 cm⁻¹ (80% Br and 20% Eu). The polar vibrations' mean frequency, weighted by what each adds and taken over inverse squares, is 113 cm⁻¹.", "The lowest optical vibration's kinetic energy is 92% Eu, and the highest one's 72% B and 28% N.", "The structure's symmetry forbids piezoelectricity.", "The remaining notes are on the crystal's structure and ground state.", "The magnetic order is undecided, since the lowest states are too close to rank with confidence.", "The gap depends on the order: in r²SCAN and on the same k-points, another state, with opposed spins and no net moment, has a gap that is 0.10 eV wider."]}, "run_times": {"this_property": ["PBEsol+U single point, 2 runs (6 atoms, spin-polarised): 8 s (100 k-points) and 13 s (392 k-points) on 4 vCPUs (Intel Xeon).", "PBEsol+U relaxation (6 atoms, 100 k-points, spin-polarised, 6 steps): 16 s on 4 vCPUs (Intel Xeon).", "PBEsol+U single point with band energies, 3 runs (6 atoms, 392 k-points, spin-polarised): from 15 s (bands at 7 k-points) to 19 s (bands at 50 k-points) on 4 vCPUs (Intel Xeon), summing to 50 s.", "PBEsol+U DFPT Γ-point phonons, permittivity and Born charges with their ground state (6 atoms, 121 k-points, further k-points of its own for the field's response, spin-polarised): 17 s on 16 vCPUs (AMD EPYC).", "Together these used 10 vCPU-minutes."]}}